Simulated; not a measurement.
{"formula": "FeAuI4", "space_group": "I-4", "property": "Bader charges", "method": {"name": "r²SCAN+U+rVV10 (U = 2.5 eV on Fe), with Bader's analysis of the density", "program": "our DFT code", "known_error": "In our tests on over 100 crystals, our DFT code's and VASP's mean charges of an element differed by 0.01 e in the median, and by about 0.3 e at most, in perchlorates, where our DFT code's match a calculation with all the electrons."}, "notes": ["A Bader charge is not an oxidation state: in a salt it's usually smaller, and in an alloy it also counts how the atoms share the space.", "Our own script averages the atoms' charges, and gives any maximum of the density on a bond between two like atoms of a non-metal or metalloid to those atoms.", "The values leave out spin–orbit coupling.", "The remaining notes are on the crystal's structure and ground state.", "In our tests on five chlorides and bromides, the gap in r²SCAN with a U was up to 1.5 eV too narrow.", "With spin–orbit coupling a gap in r²SCAN+U+rVV10 is usually too narrow, so it needn't be nearer the real one than the gap without.", "r²SCAN+U+rVV10 can choose the wrong magnetic order, or give one to a crystal that really has none."], "values": {"mean_charges_e": {"Fe": 1.11, "Au": 0.04, "I": -0.29}, "mean_basin_volumes_Å3": {"Fe": 14.3, "Au": 28.3, "I": 44.1}}, "structure": {"cell": {"a": 6.129, "c": 11.67}, "sites": [["Fe", "2a", 0, 0, 0], ["Au", "2c", 0, 0.5, 0.25], ["I", "8g", 0.2287, 0.2643, 0.8784]], "relaxed_in": "r²SCAN+U+rVV10 (U = 2.5 eV on Fe)", "starting_structure": "a calculated one, made by putting other elements into a structure from the Materials Project or the Crystallography Open Database and relaxing it with the learned potential PET-OMat"}, "ground_state": {"method": "r²SCAN+U+rVV10", "program": "our DFT code", "energy_above_hull_meV_per_atom": 104, "magnetic_order": "antiferromagnetic"}, "run_times": {"this_property": ["Our DFT code, r²SCAN+U+rVV10 single point with Bader charges (12 atoms, 100 k-points, spin-polarised): 43 s on 16 vCPUs (Intel Xeon)."]}}